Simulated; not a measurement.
{"formula": "Mo2Rh4Pt3", "space_group": "C2/m", "property": "relaxed structure and formation energy", "method": {"name": "r²SCAN", "program": "dft", "known_error": "On alloys and other crystals with few anions or none in our tests, it missed measured formation enthalpies by 0.05 eV per atom and volumes by 1.5% on average. Its competing phases and elements may have used any of our builds. Put on one zero, their energies agreed within 0.13 meV per atom in nine of ten, but about one magnetic run in fifty ended in another state."}, "notes": ["A learned potential took the relaxation's first steps, and DFT finished it. No distortion of lower symmetry was looked for, except any that an order of spins or orbitals brings, so the crystal may be unstable against one.", "The values with spin–orbit coupling rest on a further run, with no atom moved. All the others leave it out.", "The hull is built from a list of measured and predicted phases of these elements, in the same method. Most of those were relaxed by a learned potential and then loosely by DFT, which in a few left the potential's cell as it was.", "In our tests the cohesive energies of 22 transition metals missed by 0.4 eV per atom on average, and a compound carries its elements' errors in proportion.", "The states at the Fermi level are averaged over about 0.1 eV.", "A label such as Rh1 counts that element's sites, in the structure's order.", "The formation energy is relative to bcc Mo, fcc Rh and fcc Pt.", "Our list of phases has no other structure of this formula, so none was compared."], "structure": {"cell": {"a": 11.66, "b": 3.886, "c": 6.109, "beta": 108.43}, "sites": [["Mo", "4i", 0.3337, 0, 0.9957], ["Rh", "4i", 0.2185, 0, 0.3161], ["Rh", "4i", 0.4431, 0, 0.6749], ["Pt", "2a", 0, 0, 0], ["Pt", "4i", 0.1148, 0, 0.6688]], "relaxed_in": "r²SCAN", "before_relaxation": {"source": "a calculated one from the Alexandria database", "space_group": "C2/m", "cell": {"a": 11.752, "b": 3.918, "c": 6.166, "beta": 108.48}, "sites": [["Mo", "4i", 0.3335, 0, 0.9963], ["Rh", "4i", 0.2192, 0, 0.3175], ["Rh", "4i", 0.4433, 0, 0.6743], ["Pt", "2a", 0, 0, 0], ["Pt", "4i", 0.1146, 0, 0.6698]]}}, "values": {"formation_energy_eV_per_atom": -0.217, "energy_above_hull_meV_per_atom": 63, "cohesive_energy_eV_per_atom": 5.78, "band_gap_eV": 0.0, "states_at_fermi_level_per_eV_per_atom": 1.01, "unenhanced_sommerfeld_coefficient_mJ_per_K2_per_mol_of_atoms": 2.38, "density_g_per_cm3": 15.04, "volume_Å3_per_atom": 14.59, "magnetic_order": "none", "formation_energy_with_spin_orbit_eV_per_atom": -0.217, "band_gap_with_spin_orbit_eV": 0.0, "states_at_fermi_level_with_spin_orbit_per_eV_per_atom": 0.99, "dimensions_of_bonding": 3, "is_polar": false, "nearest_neighbours_Å": {"Mo–Rh": 2.65, "Rh–Pt": 2.67, "Mo–Pt": 2.7}, "neighbours": {"Mo": "5 Rh (3 at 2.65, 1 at 2.70 and 1 at 2.74 Å), 5 Pt (1 at 2.70, 2 at 2.74 and 2 at 2.75 Å) and 2 Mo at 2.77 Å [cuboctahedron]", "Rh1": "3 Mo (2 at 2.65 and 1 at 2.70 Å), 4 Pt (1 at 2.67, 2 at 2.73 and 1 at 2.78 Å) and 5 Rh (2 at 2.72, 1 at 2.83 and 2 at 2.88 Å) [cuboctahedron]", "Rh2": "2 Mo at 2.65 and 2.74 Å, 6 Pt (2 at 2.71, 2 at 2.78 and 2 at 2.80 Å) and 4 Rh (2 at 2.72, 1 at 2.83 and 1 at 2.85 Å) [cuboctahedron]", "Pt1": "6 Rh (2 at 2.67 and 4 at 2.71 Å), 4 Mo at 2.74 Å and 2 Pt at 2.76 Å [cuboctahedron]", "Pt2": "3 Mo (1 at 2.70 and 2 at 2.75 Å), 7 Rh (2 at 2.73, 3 at 2.78 and 2 at 2.80 Å) and 2 Pt at 2.76 and 2.82 Å [cuboctahedron]"}, "lowest_mixture_of_other_formulas": [{"formula": "MoRh6Pt2", "space_group": "Fmm2", "share_of_atoms": 0.417, "formation_energy_eV_per_atom": -0.197, "structure_is_from": "our own calculations"}, {"formula": "MoPt2", "space_group": "Immm", "share_of_atoms": 0.361, "formation_energy_eV_per_atom": -0.387, "structure_is_from": "the Materials Project"}, {"formula": "MoRh3", "space_group": "P6_3/mmc", "share_of_atoms": 0.222, "formation_energy_eV_per_atom": -0.262, "structure_is_from": "the Materials Project"}], "energy_above_that_mixture_meV_per_atom": 63}, "notes_on_the_results": {"notes": ["No lower state came from starting with parallel or opposed spins."]}, "run_times": {"relaxation_and_ground_state": ["The learned potential PET-MAD, first guess at the structure, which DFT may not use (9 atoms): 16 s on 4 vCPUs (Intel Xeon).", "r²SCAN single point, 18 runs (9 atoms): from 15 s (240 k-points, light settings) to 49 s (240 k-points, spin-polarised, light settings) on 4 vCPUs (Intel Xeon), summing to 9.3 min.", "r²SCAN single point, 3 runs: from 12 s (9 atoms, 784 k-points) to 16 s (18 atoms, 120 k-points, spin-polarised, light settings) on 16 vCPUs, summing to 44 s.", "r²SCAN relaxation (9 atoms, 288 k-points, 5 steps): 8 s on 16 vCPUs (AMD EPYC).", "r²SCAN single point with band energies (9 atoms, 360 k-points, bands at 465 k-points): 42 s on 16 vCPUs (Intel Xeon).", "r²SCAN single point with density of states (9 atoms, 240 k-points, 1,920-point k-mesh for the density of states): 8 s on 16 vCPUs (AMD EPYC).", "r²SCAN+SOC single point with density of states (9 atoms, 240 k-points, 1,920-point k-mesh for the density of states): 35 s on 16 vCPUs (AMD EPYC).", "Together these used 75 vCPU-minutes."]}}